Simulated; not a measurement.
{"formula": "FeSc7Br12", "space_group": "R-3", "property": "electric field gradients and quadrupole couplings", "method": {"name": "r²SCAN+rVV10", "program": "dft", "known_error": "In our tests on 74 crystals, none a known magnet or with a U, 83 quadrupole couplings lay typically 10% from the measured ones, but small ones can be far off, and in four salts with nearly degenerate d orbitals Fe's Mössbauer splittings were mostly 1.6 to 3 times too large."}, "notes": ["The gradients are for atoms at rest. Vzz is the tensor's principal value of largest size. A coupling is the size of eQVzz/h, for the isotope's tabulated quadrupole moment Q (Stone, IAEA, INDC(NDS)-0833, 2021). A site's number counts its element's sites in the structure's order.", "The gradients are those of the magnetic state, whose order, uneven filling of the orbitals or slight distortion can give a site a gradient or an asymmetry that the structure's symmetry forbids. Where it makes a site's atoms differ, the largest is given. An NQR line leaves out the hyperfine field of that order, which would split it.", "The remaining notes are on the crystal's structure and ground state.", "Without a U, the gap in r²SCAN+rVV10 of a compound with moments on an open d shell can be several times too narrow.", "r²SCAN+rVV10 can choose the wrong magnetic order, or give one to a crystal that really has none."], "caution": "Some of these results are doubtful; see the notes after them.", "values": {"sites": {"Fe": {"Vzz_1e21_V_per_m2": 7.93, "asymmetry": 0.01}, "Sc1": {"Vzz_1e21_V_per_m2": 0.72, "asymmetry": 0.04, "isotope": "45Sc", "quadrupole_coupling_size_MHz": 3.81, "highest_NQR_line_MHz": 0.815}, "Sc2": {"Vzz_1e21_V_per_m2": -3.21, "asymmetry": 0.44, "isotope": "45Sc", "quadrupole_coupling_size_MHz": 17.1, "highest_NQR_line_MHz": 3.59}, "Br1": {"Vzz_1e21_V_per_m2": -12.6, "asymmetry": 0.9, "Vzz_axis": "at 88° to its shortest bond (to Sc)", "isotope": "79Br", "quadrupole_coupling_size_MHz": 94.2, "highest_NQR_line_MHz": 53.2}, "Br2": {"Vzz_1e21_V_per_m2": -4.48, "asymmetry": 0.99, "isotope": "79Br", "quadrupole_coupling_size_MHz": 33.4, "highest_NQR_line_MHz": 19.3}}}, "structure": {"cell": {"a": 13.814, "c": 9.507}, "sites": [["Fe", "3a", 0, 0, 0], ["Sc", "3b", 0, 0, 0.5], ["Sc", "18f", 0.0451, 0.1619, 0.8608], ["Br", "18f", 0.0197, 0.587, 0.6608], ["Br", "18f", 0.0501, 0.1757, 0.3367]], "relaxed_in": "r²SCAN+rVV10", "starting_structure": "a guess, made by putting other elements into another crystal's structure, and relaxing or resizing it with learned potentials"}, "ground_state": {"method": "r²SCAN+rVV10", "program": "dft", "energy_above_hull_meV_per_atom": 0, "magnetic_order": "antiferromagnetic", "kind_of_order_is_decided_in_this_method": false}, "notes_on_the_results": {"notes": ["By Löwdin's projections, Br1's p orbital along the axis of Vzz holds 1.90 electrons, and the two across it 1.79 each on average; Br2's p orbital along the axis of Vzz holds 1.82 electrons, and the two across it 1.78 each on average. These counts move charge from anions to cations, so they compare only between sites with like neighbours, and to about 0.03 electron. In our tests an imbalance of under 0.2 electron followed the gradient poorly.", "Where the asymmetry is near 1, Vzz's sign and axis say little.", "The remaining notes are on the crystal's structure and ground state.", "The magnetic order is undecided, since the lowest states are too close to rank with confidence. The spins lie 8.6 Å or more apart and hardly couple, so they would be paramagnetic at all but the lowest temperatures."]}, "run_times": {"this_property": ["r²SCAN+rVV10 single point with electric field gradients (40 atoms, 108 k-points, spin-polarised): 13 min on 16 vCPUs (Intel Xeon).", "r²SCAN+rVV10 single point (40 atoms, 108 k-points, spin-polarised): 15 min on 16 vCPUs (Intel Xeon).", "Together these used 7.3 vCPU-hours."]}}